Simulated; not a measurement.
{"formula": "C12H22CdCl2N4S2", "space_group": "P-1", "property": "spin–orbit splittings at the band edges", "method": {"name": "r²SCAN with spin–orbit coupling", "program": "dft", "known_error": "In our tests on 11 semiconductors with no atom heavier than tellurium, r²SCAN's split-off energies were typically 5% under the measured ones (in Carrier and Wei, arXiv:cond-mat/0403409), while its gaps are usually too narrow, and its spin splittings have had only one test against measurement (Sakano et al., arXiv:1205.3005)."}, "notes": ["The bands, and so the gap, were made self-consistent with spin–orbit coupling, with no atom moved.", "The crystal has an inversion, which with time reversal keeps every level twofold, so no band's spins are split.", "Coordinates of k are in the reciprocal axes of the conventional cell.", "The remaining notes are on the crystal's structure and ground state.", "The gap in r²SCAN+rVV10 is typically 20 to 30% too narrow, by our tests."], "structure": {"cell": {"a": 5.818, "b": 8.877, "c": 9.074, "alpha": 76.7, "beta": 77.91, "gamma": 88.85}, "sites": [["N", "2i", 0.2577, 0.9516, 0.1688], ["N", "2i", 0.2606, 0.2644, 0.2323], ["H", "2i", 0.0648, 0.5055, 0.748], ["H", "2i", 0.0404, 0.2322, 0.6152], ["H", "2i", 0.1228, 0.7426, 0.5308], ["H", "2i", 0.1098, 0.2337, 0.2004], ["H", "2i", 0.1454, 0.6398, 0.2377], ["H", "2i", 0.2071, 0.078, 0.4247], ["H", "2i", 0.2651, 0.4814, 0.4761], ["H", "2i", 0.2928, 0.4697, 0.0609], ["H", "2i", 0.4113, 0.2226, 0.427], ["H", "2i", 0.4012, 0.2145, 0.1737], ["H", "2i", 0.4693, 0.4626, 0.2], ["Cd", "1a", 0, 0, 0], ["C", "2i", 0.048, 0.2828, 0.4931], ["C", "2i", 0.0929, 0.4584, 0.4518], ["C", "2i", 0.1061, 0.5158, 0.2778], ["C", "2i", 0.2402, 0.2026, 0.4018], ["C", "2i", 0.295, 0.436, 0.1839], ["C", "2i", 0.4297, 0.8801, 0.173], ["S", "2i", 0.3372, 0.2235, 0.8177], ["Cl", "2i", 0.2029, 0.7848, 0.8725]], "relaxed_in": "r²SCAN+rVV10", "starting_structure": "a measured one from the Crystallography Open Database"}, "values": {"r²SCAN_gap_without_the_coupling_eV": 4.21, "r²SCAN_gap_with_the_coupling_eV": 4.21, "valence_top_at": "Γ", "conduction_bottom_at": "near k = (0.48, 0.48, 0.33)", "valence_spin_splitting_meV": 0, "valence_spin_splitting_coefficient_α_eV_Å": 0, "conduction_spin_splitting_meV": 0, "conduction_spin_splitting_coefficient_α_eV_Å": 0}, "ground_state": {"method": "r²SCAN+rVV10", "program": "dft", "energy_above_hull_meV_per_atom": 141, "magnetic_order": "none"}, "notes_on_the_results": {"notes": ["Without the coupling, neither edge is a threefold level that lies clear of the other bands, so no split-off energy is given."]}, "run_times": {"this_property": ["r²SCAN single point, 2 runs (43 atoms): 7 s (24 k-points) and 19 s (96 k-points) on 16 vCPUs (AMD EPYC).", "r²SCAN single point with band energies, 2 runs (43 atoms, 24 k-points): 11 s (bands at 30 k-points) and 14 s (bands at 68 k-points) on 16 vCPUs (AMD EPYC).", "r²SCAN+SOC single point with band energies (43 atoms, 24 k-points, with a search for the band edges over many further k-points): 28 s on 16 vCPUs (AMD EPYC).", "Together these used 21 vCPU-minutes."]}}